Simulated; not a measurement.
{"formula": "Cr23C6", "space_group": "Fm-3m", "property": "electron–phonon coupling and superconductivity", "method": {"name": "An attempt at harmonic phonons and their coupling to the electrons by linear response in r²SCAN, without spin–orbit coupling, and then at the isotropic Eliashberg equations, with an assumed μ* of 0.13, the conventional value (arXiv:cond-mat/9604124), which we take at the phonons' root mean square energy", "program": "dft", "known_error": "In our tests on 39 superconductors it gave 0.3 to 5.5 times the measured transition temperature, and typically 1.3 times, on 20 its λ was typically 1.5 times the value inferred from experiment, and a few metals that hardly superconduct, or don't, got transitions of up to 12 K."}, "notes": ["In our test, V and two compounds of Ni got three to five times their measured transitions, and other crystals that are rich in V, Cr or Ni may too.", "The remaining notes are on the crystal's structure and ground state.", "r²SCAN puts the magnetic metals Cr, Fe and Co too low in energy beside many of their compounds, so one that has been made can seem unstable, most of all where that element is among its competing phases.", "r²SCAN can give a metal moments that are too large, or that the real one lacks, and can choose the wrong order."], "caution": "Some of these results are doubtful; see the notes after them.", "values": {"electron_phonon_coupling_lambda": null, "superconducting_temperature_K": null}, "structure": {"cell": {"a": 10.715}, "sites": [["Cr", "4a", 0, 0, 0], ["Cr", "8c", 0.25, 0.25, 0.25], ["Cr", "32f", 0.3824, 0.3824, 0.3824], ["Cr", "48h", 0, 0.17, 0.17], ["C", "24e", 0.2733, 0, 0]], "relaxed_in": "r²SCAN", "starting_structure": "a measured one from the Crystallography Open Database"}, "ground_state": {"method": "r²SCAN", "program": "dft", "energy_above_hull_meV_per_atom": 95, "magnetic_order": "ferrimagnetic", "kind_of_order_is_decided_in_this_method": false}, "notes_on_the_results": {"notes": ["No value is given. The ground state has moments, which a run in PBEsol didn't keep, and this calculation is of the crystal without them.", "The run's numbers follow all the same. They may be far off.", "The DFT code relaxed the crystal again in r²SCAN, where its volume is 6.4% smaller. Linear response gave its harmonic phonons and their coupling to the electrons, on a mesh that stands for a supercell 15 Å wide. The electrons' smearing of 0.4 eV, with which the phonons were calculated, can hide a weak charge-density wave. For the sums over the Fermi surface, the phonons and their coupling were interpolated onto a much denser mesh.", "Coupling: λ = 0.68, with 0.71 states per eV per atom at r²SCAN's Fermi level. The phonons that couple have a logarithmic mean of 26.2 meV and a root mean square of 31.9 meV, so λ⟨ω²⟩ = 692 meV². That product goes inversely as the mass of the atoms that move, so it weighs light atoms most, and compares the strength of scattering only between crystals of like masses. The highest phonon is 78.7 meV.", "Phonons under 27.7 meV give half of λ. By wavevector, the 48% of the zone that couples most strongly gives half. The three lowest of the 87 branches give 12%. By the atoms that move, Cr gives 0.63 and C gives 0.05.", "Transition: the isotropic Eliashberg equations give 6.9 K with an assumed repulsion of μ* = 0.13 at the phonons' root mean square energy, 9.4 K with 0.10 and 4.8 K with 0.16. McMillan's formula gives 7.5 K, and Allen and Dynes's 7.7 K.", "The anisotropic equations, which let the gap vary over the Fermi surface as it can in a clean crystal, and follow the density of states away from the Fermi level, give 6.9 K. At a quarter of that temperature, the middle 90% of the states at the Fermi level have gaps of 0.91 to 1.22 meV, a spread of 30% of their mean.", "The coupling makes the electrons 1 + λ = 1.68 times as heavy, and with that their heat capacity over the temperature is γ = 81.29 mJ/(mol K²) per formula unit. The bands alone give a plasma energy of E = 2.2 eV and a Fermi speed of v = 0.16 × 10⁶ m/s, in the mean over directions. Without defects, the London penetration depth is then ħc√(1 + λ)/E = 116 nm. Mitrović's fit gives a superconducting gap of Δ = 1.06 meV for the isotropic transition, and so a coherence length of ħv/(πΔ(1 + λ)) = 18.9 nm.", "With an eighth of the points on the mesh for the Fermi surface, λ comes out 1% lower, and the transition 0.3 K lower. The density of states on the mesh for the Fermi surface is 6% above the converged one, so λ is probably about as much too high. The figure that is given for the states at the Fermi level is the converged one, and not the mesh's. The phonons' own mesh wasn't refined.", "The remaining notes are on the crystal's structure and ground state.", "The magnetic order is undecided, since most of the net moment is that of Cr spins, alone or in chains or layers, on which the other spins' couplings largely cancel, and no order was obtained that differs only in that these alternate.", "In its magnetic order, a distortion strains the crystal by up to 0.3% and shifts atoms by up to 0.07 Å, which is averaged out in the structure that is given."]}, "run_times": {"this_property": ["r²SCAN single point (29 atoms, 3×3×3 k-mesh): 7 s on 4 vCPUs (AMD EPYC).", "r²SCAN single point (29 atoms, 7×7×7 k-mesh): 8 s on 16 vCPUs (Intel Xeon).", "r²SCAN relaxation (29 atoms, 5×5×5 k-mesh, 6 steps): 12 s on 16 vCPUs (Intel Xeon).", "r²SCAN DFPT electron–phonon coupling with its ground state, Boltzmann resistivity and Eliashberg equations (29 atoms, 4×4×4 k-mesh, 2×2×2 q-mesh, 12×12×12 fine k- and q-mesh): 46 min on 60 vCPUs (Intel Xeon).", "Together these used 46 vCPU-hours."]}}